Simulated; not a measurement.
{"fragment": "HN(CH3)2", "formula": "C2H7N", "face": "NbSi₂(10-12)", "about": "Part of a network of reactions for the thermal atomic layer deposition of NbSi2 on itself. The slab was cut from the crystal at rev-vdW-DF2's lattice (a = 4.810, c = 6.607 Å), and is 7.6 Å thick, with its lowest 52% of atoms held and Si outermost. In rev-vdW-DF2 it had the lowest surface energy, by only 1 to 3%, of 24 endings of 6 low-index faces that aren't polar, each in its smallest cell, at chemical potentials midway between those of the film's equilibria with its two neighbouring solids. In rev-vdW-DF2's tests of this slab with Cl, CO and an adatom, a finer k-mesh than the energies' moved an energy of adsorption by up to 0.006 eV (0.5%), a wider cell (where the site was the same) by 0.01 eV (1.0%), and more held layers by 0.03 eV (2.5%), where the percentages are of those energies' mean size.", "method": "Plane-wave PAW DFT. rev-vdW-DF2 made the structures and vibrations, from starts that learned potentials proposed, and r²SCAN+rVV10, optB88-vdW and RPBE are single points on those structures. optB88-vdW is close kin to rev-vdW-DF2, so their agreement shows little, and RPBE has no dispersion, so it binds large fragments too weakly. A star marks what is adsorbed. Each fragment is alone in its cell on a clean face, where a film that grows is crowded and rough. Energies are electronic, with no zero-point energy unless they say so. The slab is Nb27Si60, with its lowest 45 atoms held, in a cell of 1.53 nm² by 25 Å, with a dipole correction. Its k-mesh is 2×2 shifted for structures and 3×3 shifted for energies, which are extrapolated from a Gaussian smearing of 0.2 eV. Each energy had a search for lower electronic states. rev-vdW-DF2's also tested for a magnet, and the other methods have spin only where it found one. Free molecules and solids were relaxed in rev-vdW-DF2 too, in cells and meshes of their own, and each method has one cutoff for them and the slab. Atoms count as bonded within 1.22 times the sum of their covalent radii plus 0.1 Å, and hollows of different stacking aren't told apart. Wavenumbers are with the slab held still, so by the reduced mass the stretch of a bond to one of its atoms is too low, by up to about half where that atom is much the lighter.", "search": "The learned potential PET-MAD relaxed 112 starts, which were made by docking it at random sites. It then tried 64 changes to the lowest. Another learned potential relaxed 144 more starts. DFT relaxed 5 of the proposed structures.", "known_errors": ["Against 9 binding energies of H, O and small molecules on Ru, Rh and Ir, derived from measurements, the mean absolute error was 0.33 eV (29% of the mean size) in rev-vdW-DF2, 0.49 (43%) in r²SCAN+rVV10, 0.33 (29%) in optB88-vdW and 0.29 (25%) in RPBE. In rev-vdW-DF2, all of them were too strong. RPBE's error is mostly that of NH₃ and two alkanes, which it binds too weakly or not at all. In rev-vdW-DF2, 7 differences between them of over 0.2 eV (0.61 on average) were 25% off, and 100% had the right sign. So rev-vdW-DF2 missed our pass mark (0.2 eV and 25%, with differences under 50% off and 85% right in sign). Trends between faces are barely tested. No measured case had a halogen, a precursor or a large ligand, or was on Mo or a compound.", "A random 75 early fragments were searched again, about three times as hard and from another seed. In rev-vdW-DF2 that found a state over 0.1 eV lower (3% of a mean formation energy) in 6 of them, by at most 0.8 eV. The larger ones among them had had about 50 to 65 starts on PET-MAD, where later ones have 112."], "adsorption_energy_eV": {"reaction": "HN(CH3)2(g) → HN(CH3)2*", "rev-vdW-DF2": -1.17, "r²SCAN+rVV10": -1.27, "optB88-vdW": -1.19, "RPBE": -0.48, "range": "0.79 eV, 77% of their mean size (0.10 eV without RPBE)", "signs": "agree"}, "formation_energy_eV": {"reaction": "2 CH4(g) + NH3(g) → HN(CH3)2* + 2 H2(g)", "rev-vdW-DF2": 0.72, "r²SCAN+rVV10": 0.85, "optB88-vdW": 0.69, "RPBE": 1.72, "range": "1.03 eV, 104% of their mean size (0.16 eV without RPBE)", "signs": "agree"}, "desorption": {"about": "Whole, by detailed balance with an ideal gas, assuming that every collision sticks with no barrier, on 15 sites a nm². It may react sooner. The adsorbate's atoms vibrate harmonically on a rigid slab, with imaginary modes and those under 50 cm⁻¹ raised to that, which understates the entropy of what is loosely bound.", "°C": [200, 300, 400], "rev-vdW-DF2_zero_point_change_on_adsorbing_eV": 0.08, "free_energy_of_adsorption_at_10_Pa_eV": {"rev-vdW-DF2": [0.12, 0.37, 0.62], "r²SCAN+rVV10": [0.02, 0.27, 0.52], "optB88-vdW": [0.1, 0.35, 0.6], "RPBE": [0.82, 1.06, 1.31]}, "log10_rate_constant_per_s": {"rev-vdW-DF2": [5.4, 7.3, 8.6], "r²SCAN+rVV10": [4.3, 6.4, 7.9], "optB88-vdW": [5.2, 7.1, 8.5], "RPBE": [12.8, 13.4, 13.8], "range": [8.5, 7.0, 5.9], "range_without_RPBE": [1.1, 0.9, 0.7]}}, "in_rev-vdW-DF2": {"bonded": "N to 1 Si", "bonds_to_the_slab_Å": {"N5–Si(s)": [2.05]}, "own_bonds_Å": {"C1–N5": 1.48, "N5–C7": 1.48}, "bader_charge_e": 0.02, "bader_charges_e": {"C1": 0.28, "N5": -1.14, "C7": 0.28}, "work_function_eV": {"clean": 4.98, "with_it": 4.08}, "largest_move_of_a_slab_atom_Å": 0.18, "wavenumbers_cm-1": "37 56 74 179 216 229 235 388 419 863 986 997 1033 1091 1187 1225 1383 1385 1411 1428 1439 1447 1448 2940 2942 3017 3017 3031 3035 3299", "poses_and_their_eV_above_it_on_the_structures_mesh": [["N to 1 Si", 0.0], ["N to 1 Si", 0.02], ["N to 1 Si", 0.07], ["N to 1 Nb", 0.12], ["N to 1 Nb", 0.3]], "structure_Å": "C1 0.00 0.00 2.69; H2 -0.70 0.84 2.61; H3 0.19 -0.25 3.74; H4 0.94 0.28 2.20; N5 -0.59 -1.16 1.98; H6 0.12 -1.91 1.90; C7 -1.78 -1.68 2.69; H8 -2.13 -2.60 2.19; H9 -2.58 -0.93 2.63; H10 -1.54 -1.90 3.74; Si(s) -1.07 -0.69 0.05"}, "run_times": ["a search for a fragment's poses with the learned potential PET-MAD (97 atoms): 482 s on 16 vCPUs (Intel Xeon).", "relaxations with a learned potential, and not DFT (97 atoms): 20 s on one shared H100.", "rev-vdW-DF2 relaxation of a slab, 6 runs (87 to 97 atoms): 33 to 669 s each on 16 vCPUs (AMD EPYC, Intel Xeon).", "rev-vdW-DF2 single point on a slab, with a search for lower electronic states, 3 runs (87 to 97 atoms): 16 to 175 s each on 16 vCPUs (AMD EPYC).", "r²SCAN+rVV10 single point on a slab, with a search for lower electronic states, 2 runs (87 to 97 atoms): 89 to 125 s each on 16 vCPUs (AMD EPYC).", "optB88-vdW single point on a slab, with a search for lower electronic states, 2 runs (87 to 97 atoms): 48 to 54 s each on 16 vCPUs (AMD EPYC).", "RPBE single point on a slab, with a search for lower electronic states, 2 runs (87 to 97 atoms): 24 to 37 s each on 16 vCPUs (AMD EPYC).", "rev-vdW-DF2 force constants of an adsorbate by finite differences in the DFT code, 2 runs (97 atoms): 561 to 1,723 s each on 16 vCPUs (AMD EPYC, Intel Xeon)."]}